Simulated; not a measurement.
{"formula": "NbOI2", "space_group": "C2", "property": "surface energy and band edges", "of": {"face": "(1 0 0)", "termination": "I, with I at 0.40 Å and Nb2O2 at 2.29 Å beneath it as cut"}, "method": {"name": "r²SCAN+rVV10 on a slab, with HSE06 for the band edges that are marked so", "program": "dft", "known_error": "In our tests on ten faces, ionisation energies were on average 0.4 eV off in HSE06 and 0.8 in r²SCAN, and up to 1.1 and 1.7 too low (MgO), and seven faces' affinities 0.3 and 0.4 eV off on average, and up to 0.9 and 1.2; the surface energy is untested."}, "notes": ["Layers, chains or molecules can stay where the learned potential left them, with forces under the limit, so the outer atoms' moves are unsure.", "The cut breaks no bond between nearest neighbours.", "The slab is bare and stoichiometric. A learned potential (PET-OMat) chose its cut and starting positions, from which r²SCAN+rVV10 relaxed it, with its middle held. A reconstruction may have been missed.", "The values leave out spin–orbit coupling."], "caution": "The crystal's structure or ground state is in some doubt; see the notes after the results.", "values": {"surface_energy_J_per_m2": 0.14, "cleavage_energy_meV_per_A2": 17.0, "ionisation_energy_eV": 5.47, "electron_affinity_eV": 4.41, "ionisation_energy_hse06_eV": 5.85, "electron_affinity_hse06_eV": 4.15, "gap_at_face_eV": 1.06, "tensile_surface_stress_averaged_over_directions_N_per_m": 0.1, "outer_atoms_move_out_from_slab_middle_A": {"I": 0.02}}, "structure": {"cell": {"a": 15.341, "b": 3.898, "c": 7.527, "beta": 105.36}, "sites": [["Nb", "4c", 0.0005, 0, 0.2924], ["O", "4c", 0.0008, 0.4703, 0.2877], ["I", "4c", 0.1275, 0.9622, 0.0677], ["I", "4c", 0.1546, 0.9665, 0.5856]], "relaxed_in": "r²SCAN+rVV10", "starting_structure": "a calculated one from the Materials Project", "slab": {"atoms": 24, "thickness_A": 22.2, "surface_cell": {"a": 3.9, "b": 7.53, "gamma": 90.0}}}, "ground_state": {"method": "r²SCAN+rVV10", "program": "dft", "energy_above_hull_meV_per_atom": 0, "magnetic_order": "none"}, "notes_on_the_results": {"notes": ["The remaining notes are on the crystal's structure and ground state.", "At its size, the gap in r²SCAN+rVV10 is typically 20 to 40% too narrow, by our tests, and can be under half the real one."]}, "run_times": {"this_property": ["The learned potential PET-OMat, first guess at the structure, which DFT may not use (8 atoms): 7 s on 4 vCPUs (AMD EPYC).", "The learned potential PET-OMat, screening and relaxations of candidate slabs, 2 runs (at most 128 atoms): 50 s (1 face) and 2.2 min (14 faces) on 16 vCPUs (Intel Xeon).", "r²SCAN+rVV10 relaxation in a fixed cell, 4 runs (cell with vacuum): from 12 s (16 atoms, 15 k-points, 4 steps) to 60 s (48 atoms, 5 k-points, 8 steps) on 16 vCPUs (AMD EPYC), summing to 2.4 min.", "r²SCAN+rVV10 single point, 4 runs: from 13 s (16 atoms, 8 k-points, cell with vacuum) to 23 s (16 atoms, 18 k-points, cell with vacuum) on 4 vCPUs (AMD EPYC), summing to 73 s.", "r²SCAN+rVV10 single point, 4 runs (cell with vacuum): from 13 s (24 atoms, 18 k-points) to 2.1 min (48 atoms, 12 k-points) on 16 vCPUs, summing to 3.2 min.", "r²SCAN+rVV10 single point with band energies, 2 runs (cell with vacuum): 31 s (24 atoms, 18 k-points, bands at 26 k-points) and 99 s (48 atoms, 12 k-points, bands at 16 k-points) on 16 vCPUs (AMD EPYC).", "r²SCAN+rVV10 single point with band energies, 2 runs (8 atoms, bands at 1 k-point): 9 s (36 k-points) and 14 s (80 k-points) on 4 vCPUs (AMD EPYC).", "HSE06 single point with band energies (8 atoms, 80 k-points, bands at 2 k-points): 35 s on 16 vCPUs (AMD EPYC).", "HSE06 single point, 2 runs (cell with vacuum): 29 s (16 atoms, 8 k-points) and 1.8 min (32 atoms, 4 k-points) on 16 vCPUs.", "Together these used 3.8 vCPU-hours.", "These runs were for 2 cuts of its faces together."]}}